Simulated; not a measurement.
{"formula": "MnOF", "space_group": "P4_12_12", "property": "refractive index and optical absorption", "method": {"name": "r²SCAN+U by independent particles, moved to HSE06's gap, without excitons, local fields, phonons or spin–orbit coupling", "program": "dft", "known_error": "We have no test on magnets, and in our tests on 54 other crystals with direct gaps over 1.2 eV, it missed the refractive index measured below the gap by 3% on average."}, "notes": ["The onsets share the error of HSE06's gap. In our tests on 44 magnetic insulators of 3d metals, HSE06 missed the measured gap, mostly an edge of absorption, by 0.7 eV on average, and was usually too wide.", "The remaining notes are on the crystal's structure and ground state.", "In our tests on oxides, the gap in r²SCAN with a U missed measured ones by 0.5 eV on average, and was about as often too wide as too narrow.", "r²SCAN+U can choose the wrong magnetic order, or give one to a crystal that really has none."], "caution": "Some of these results are doubtful; see the notes after them.", "values": {"refractive_index_at_long_wavelengths": 2.16, "electronic_permittivity": 4.68, "refractive_index_at_589_nm": 2.42, "refractive_index_at_589_nm_by_polarisation": {"across c": 2.4, "along c": 2.45}, "birefringence_at_long_wavelengths": 0.091, "birefringence_at_589_nm": 0.057, "abbe_number": null, "onset_of_direct_absorption_at_1_per_μm_eV": 2.34, "onset_above_band_gap_eV": 0.21, "onset_of_direct_absorption_at_10_per_μm_eV": 2.59, "direct_absorption_at_589_nm_per_μm": 0, "efficiency_of_an_ideal_solar_cell_0.5_μm_thick_by_direct_absorption_percent": 14.2}, "structure": {"cell": {"a": 4.566, "c": 6.199}, "sites": [["Mn", "4a", 0.029, 0.029, 0], ["O", "4a", 0.324, 0.324, 0], ["F", "4a", 0.727, 0.727, 0]], "relaxed_in": "r²SCAN+U (U = 1.7 eV on Mn)", "starting_structure": "a calculated one from the Alexandria database"}, "ground_state": {"method": "r²SCAN+U", "program": "dft", "energy_above_hull_meV_per_atom": 17, "magnetic_order": "ferromagnetic"}, "notes_on_the_results": {"notes": ["Every transition is moved up by 1.52 eV, which makes the least direct gap 2.13 eV, as in HSE06. That is also its band gap.", "The transition across r²SCAN+U's least direct gap, at Γ, is forbidden or nearly so: its Kane energy 2|p|²/m is under 0.01 eV. The first transition at that point whose mean Kane energy is 1 eV or more lies 2.44 eV higher.", "The polarisations' onsets lie close together: their spread, from where one reaches 1 per μm to where all do, is 0.06 eV.", "Up to 9 eV, the mean ε₂, smoothed by 0.1 eV, has 5 peaks, of which the lowest in energy and the most prominent are 3.0 at 3.4 eV, 3.8 at 5.2 eV, 3.7 at 6.2 eV and 3.2 at 8.2 eV.", "The mean index rises by 0.2420 from 656 to 486 nm, for an Abbe number of 5.9, which doesn't count, since the crystal absorbs at or near those wavelengths.", "Sunlight (AM1.5G) offers 12.0 mA/cm² above the band gap of 2.13 eV, of which a film 500 nm thick on a mirror, with no reflection at its front, absorbs 8.5. With only the radiative loss of a perfect absorber with that gap, a film's efficiency would be 14.2%. That is as uncertain as the absorption near the edge.", "The shift exceeds the gap that it corrects, so the strength of the absorption near the edge is uncertain. Where that absorption is strong, the index is uncertain too, even at long wavelengths. In a magnet one shift for all transitions is crude, and those within an ion's own shell, which colour many such crystals, are missing.", "The remaining notes are on the crystal's structure and ground state.", "The gap depends on the magnetic order: on the k-points of the final runs in r²SCAN+U, an order with opposed spins at +11.0 meV per Mn has a gap about 0.5 eV wider than the given order's."]}, "run_times": {"this_property": ["HSE06 single point with band energies (12 atoms, 64 k-points, bands at 2 k-points, spin-polarised): 30 s on 16 vCPUs (AMD EPYC).", "r²SCAN+U single point with independent-particle optics (12 atoms, 320 k-points, 80-point k-mesh for the optics, 116 bands, k·p interpolation between the k-points, spin-polarised): 91 s on 4 vCPUs (AMD EPYC).", "r²SCAN+U single point with independent-particle optics (12 atoms, 320 k-points, 1 k-point for the optics, 36 empty bands, spin-polarised): 82 s on 4 vCPUs (AMD EPYC).", "Together these used 20 vCPU-minutes."]}}